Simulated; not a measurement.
{"formula": "WSi2", "space_group": "P6_222", "property": "second-order optical susceptibility", "method": {"name": "the symmetry of the structure as r²SCAN relaxed it, within 0.03 Å", "program": "dft", "known_error": "It is exact for that structure, but the relaxation can lose a weak distortion, and can't find one that the starting structure's symmetry forbids."}, "notes": ["It is zero at low frequency, since the point group allows only d₁₄ = −d₂₅, which Kleinman's symmetry forbids there. At higher frequencies d₁₄ needn't be zero.", "The values leave out spin–orbit coupling.", "The remaining notes are on the crystal's structure and ground state.", "A real form can lie above another if it is made at high pressure or temperature. DFT can also misrank two forms, as r²SCAN puts rutile above anatase, and hcp Co above bcc.", "In an intermetallic compound, boride, carbide or silicide of a transition metal, the gap in r²SCAN can be too wide as well as too narrow."], "values": {"powder_d_pm_per_V": 0.0, "largest_d_with_pump_and_harmonic_polarised_alike_pm_per_V": 0.0}, "structure": {"cell": {"a": 4.579, "c": 6.609}, "sites": [["W", "3c", 0.5, 0, 0], ["Si", "6i", 0.1636, 0.3272, 0]], "relaxed_in": "r²SCAN", "starting_structure": "a calculated one from the Materials Project"}, "ground_state": {"method": "r²SCAN", "program": "dft", "energy_above_hull_meV_per_atom": 72, "magnetic_order": "none"}, "notes_on_the_results": {"notes": ["The remaining notes are on the crystal's structure and ground state.", "The crystal lies 72 meV per atom above another structure of this formula, a measured one (COD 1532195) in space group I4/mmm."]}}